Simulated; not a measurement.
{"material": "amorphous SiO₂/largely crystalline HfO₂ with an oxide layer of 75% Ge and 25% Pr", "family": "dipole layers between amorphous silica and largely crystalline hafnia", "design": {"dopant": "Ge", "codopant": "Pr", "share": 25}, "added_cations_1e14_per_cm2": {"Ge": 5.44, "Pr": 1.81}, "method": "Learned potentials made this structure. NEP89 quenched the two films, and PET-MAD relaxed them, and then, with every mass set to 25 u, melted the middle of the stack at 5000 K, held it at 3200 K for 4.5 ps, cooled it to 1400 K in 9 ps and then to 100 K, and relaxed it. r²SCAN in our DFT code at 500 eV (PAW, Γ point, dipole correction) then relaxed it for up to 12 steps, towards 0.12 eV/Å. Atoms tagged 0 stayed where the potentials put them, and those tagged 2 moved as one body. The undoped stacks' and crystalline oxides' values were calculated beforehand in our DFT code, with the same PAW files. A threshold shift is the vacuum step of a blank, which is the same stack with a layer of HfO₂, less this stack's. The learned potential is poor for open 4f shells, so it melted La in place of Pr, and only the DFT relaxation tells the two apart. There Pr is trivalent, with its 4f electrons held in the core, so their levels are left out of the gap.", "check_against_measurements": "This method missed its check: for six elements, differences between mean shifts were 0.32 V off, where 0.25 was allowed and predicting no change gives 0.44. That supports a large change's direction, and not its size. The other quantities are unchecked. No measured shift was compared for Ge. No measured shift was compared for Pr.", "limits": "There is no silicon channel, gate metal or fixed charge, and the layer was put at the interface by hand. The potentials have no explicit long-range electrostatics. PET-MAD's energies favour large dipoles more than r²SCAN's do, so it probably exaggerates differences between layers. The slab's free faces can set its gap. The melt's height is fixed by an assumed volume for each oxide, which the added thickness mostly repeats.", "note": "This is one small glass. Its step scatters from glass to glass by 0.6 to 1.2 V, depending on the layer, so only the mean of many is a prediction. A state's shares are as our DFT code divides it among the atoms, and another division would give other shares.", "caution": "Some of these results are doubtful; see the notes after them.", "zero_of_the_shifts": "The blank only adds HfO₂ to HfO₂, which should shift nothing, yet its vacuum step lies 0.26 ± 0.05 V from that of the stack with no layer, for an unknown cause. So the zero of these shifts is unsure by about that much, and those from the blank were mostly more negative than the measured ones. This layer's mean shift is negative from the blank and positive from the stack with no layer, so the calculation doesn't show which way it moves a threshold.", "threshold_shift_of_all_cells_V": {"mean": -0.194, "standard_error": 0.071, "cells": 126, "mean_from_the_stack_with_no_layer": 0.079}, "r2SCAN": {"vacuum_step_hafnia_less_silica_eV": -1.992, "slab_gap_eV": 3.9, "highest_filled_state_shares": {"O": 0.95, "Si": 0.03, "Hf": 0.0, "Ge": 0.0, "Pr": 0.02}, "lowest_empty_state_shares": {"O": 0.48, "Si": 0.01, "Hf": 0.42, "Ge": 0.09, "Pr": 0.01}, "threshold_shift_V": 0.374, "largest_force_left_eV_per_angstrom": 0.102, "dopants": {"Ge": {"effective_coordination_number": 4.01, "oxygen_bond_angstrom": 1.763, "share_of_its_oxygens_on_Si": 0.3, "share_of_its_oxygens_on_Hf": 0.61}, "Pr": {"effective_coordination_number": 4.73, "oxygen_bond_angstrom": 2.387, "share_of_its_oxygens_on_Si": 0.6, "share_of_its_oxygens_on_Hf": 0.3}}, "Si_O_Si_bridges": 41, "oxygens_on_one_Si": 14, "O_O_bonds": 0}, "structure_from_the_learned_potentials": {"cell_angstrom": [10.5, 10.5, 29.0], "elements": "O O O O Si O Si O O O O O Si O O Si Si Si O Si Si O O O Si O Si O O Si O O O Si O O O O O Si Si O O Si O O O O O Si Si O O O O O O Si Si O Si O O O Si Si O O Si O O Si O O Hf Hf O O O O O O O O O Hf Hf O Hf O Hf Hf Hf Hf O O Hf O Hf O O O O O O O O Hf Hf O Hf Hf Hf O O O Hf O O O O O O Hf O Hf O O O O O O Hf Hf O O O Hf O O O O Hf Hf Ge O O O Ge Ge Ge Pr O O O Ge O O O Ge O O O O O O Pr", "tags": "10110000110111101011100100001110110111110001000101110100000011100101001011211212112221121211122221221211121222221122222121121111121221211112221211111111111111111111111", "positions_angstrom": [[4.248, 8.635, 9.591], [8.443, 6.073, 7.771], [7.057, 6.958, 12.048], [1.986, 5.437, 13.252], [9.724, 2.888, 8.253], [2.887, 0.908, 7.957], [4.263, 3.494, 6.925], [10.034, 6.24, 5.761], [0.892, 9.26, 9.983], [10.321, 0.568, 11.514], [4.219, 4.968, 6.258], [9.795, 6.671, 10.074], [3.517, 1.767, 9.181], [5.706, 6.395, 9.79], [1.264, 7.237, 11.619], [7.697, 0.242, 5.782], [2.193, 2.672, 11.821], [8.454, 5.959, 6.138], [7.768, 2.206, 15.174], [4.866, 3.677, 12.646], [6.607, 5.81, 11.027], [3.634, 6.554, 8.12], [2.22, 6.694, 5.956], [0.581, 3.097, 11.691], [1.938, 1.7, 6.871], [7.77, 4.581, 5.548], [6.352, 8.117, 6.042], [4.83, 7.526, 5.898], [7.815, 5.064, 10.194], [5.123, 9.871, 10.162], [8.706, 2.24, 12.49], [3.028, 2.708, 6.169], [8.917, 8.868, 8.95], [8.988, 5.562, 9.211], [8.655, 2.882, 7.065], [9.352, 2.128, 9.703], [4.027, 10.397, 14.238], [3.414, 3.729, 11.88], [2.482, 1.855, 10.444], [9.82, 2.056, 11.273], [7.491, 9.409, 8.425], [9.236, 10.458, 5.339], [0.541, 7.594, 7.856], [0.521, 9.639, 11.514], [6.641, 9.567, 5.31], [3.904, 3.24, 8.517], [10.012, 4.357, 8.887], [6.682, 9.744, 9.773], [6.643, 8.289, 7.625], [4.219, 6.991, 9.606], [10.181, 7.022, 11.59], [1.876, 9.811, 12.35], [7.672, 0.173, 7.416], [9.801, 8.602, 11.984], [0.144, 10.117, 7.624], [0.609, 8.67, 5.455], [5.844, 3.1, 6.754], [0.024, 8.908, 8.704], [0.727, 7.261, 6.256], [7.322, 1.73, 5.23], [9.594, 7.118, 16.834], [2.294, 1.911, 13.278], [3.483, 6.424, 10.961], [1.306, 0.767, 5.699], [0.179, 10.134, 5.993], [2.578, 6.61, 12.317], [0.671, 2.4, 7.672], [9.596, 6.089, 12.742], [3.73, 6.478, 6.522], [7.495, 7.1, 5.496], [4.761, 0.866, 9.646], [7.357, 3.101, 6.137], [2.684, 7.697, 19.218], [0.128, 1.901, 15.127], [7.467, 7.136, 23.342], [0.796, 3.607, 19.61], [10.075, 5.439, 20.106], [8.615, 1.887, 23.77], [0.46, 6.918, 17.65], [8.941, 3.638, 21.957], [7.53, 1.332, 19.271], [7.655, 9.176, 19.471], [3.365, 5.383, 23.767], [0.968, 3.634, 21.764], [0.928, 8.886, 23.722], [9.192, 0.11, 19.161], [5.877, 3.766, 19.557], [8.616, 8.885, 23.77], [3.692, 6.061, 18.639], [6.216, 3.639, 21.757], [0.016, 10.352, 16.035], [1.872, 0.381, 19.6], [0.855, 7.144, 19.571], [7.468, 3.636, 23.343], [3.371, 8.89, 23.766], [6.175, 8.888, 23.711], [4.807, 8.889, 22.236], [2.189, 2.241, 19.35], [10.059, 8.887, 22.248], [3.37, 1.887, 23.766], [7.249, 3.682, 17.986], [3.687, 3.636, 21.949], [9.264, 10.307, 14.358], [9.907, 3.832, 18.15], [3.69, 0.064, 18.699], [3.691, 7.137, 21.957], [0.648, 10.451, 18.13], [4.806, 1.888, 22.236], [7.47, 0.135, 23.343], [0.926, 1.888, 23.724], [10.058, 1.888, 22.249], [2.22, 3.635, 23.346], [5.866, 0.112, 19.564], [2.014, 5.172, 19.268], [8.94, 7.14, 21.951], [6.17, 5.387, 23.714], [2.22, 7.136, 23.347], [6.217, 7.135, 21.755], [0.969, 7.139, 21.763], [9.391, 8.679, 16.486], [3.69, 0.139, 21.95], [1.403, 9.274, 15.002], [6.88, 0.033, 13.568], [2.225, 0.136, 23.348], [10.345, 8.914, 20.088], [4.168, 0.218, 16.745], [4.843, 4.169, 14.184], [10.245, 1.654, 20.11], [5.094, 1.955, 20.12], [0.923, 5.391, 23.715], [6.085, 0.14, 17.505], [8.613, 5.389, 23.766], [4.804, 5.386, 22.238], [4.226, 3.956, 16.035], [6.174, 1.889, 23.71], [5.216, 8.777, 20.185], [7.383, 5.321, 19.883], [6.719, 7.424, 19.706], [8.929, 0.713, 17.218], [8.943, 0.136, 21.957], [0.969, 0.136, 21.767], [6.218, 0.136, 21.757], [7.239, 1.812, 17.071], [10.054, 5.39, 22.242], [5.134, 7.393, 16.354], [5.565, 7.132, 18.096], [5.314, 2.099, 12.626], [6.44, 7.325, 15.292], [8.277, 1.166, 13.877], [2.657, 9.24, 13.811], [8.648, 4.919, 18.699], [0.127, 4.688, 14.228], [4.497, 4.11, 18.11], [8.438, 6.543, 17.93], [2.32, 3.635, 15.591], [5.255, 0.43, 13.053], [5.083, 2.119, 16.315], [9.5, 6.273, 15.46], [5.874, 4.567, 11.788], [1.836, 2.056, 14.978], [3.31, 7.694, 13.333], [4.891, 5.501, 20.162], [4.137, 8.798, 16.323], [3.973, 6.019, 16.48], [4.915, 9.837, 11.765], [2.349, 0.929, 16.186], [8.068, 7.916, 13.854]]}, "structure_after_r2SCAN": {"cell_angstrom": [10.5, 10.5, 29.0], "elements": "O O O O Si O Si O O O O O Si O O Si Si Si O Si Si O O O Si O Si O O Si O O O Si O O O O O Si Si O O Si O O O O O Si Si O O O O O O Si Si O Si O O O Si Si O O Si O O Si O O Hf Hf O O O O O O O O O Hf Hf O Hf O Hf Hf Hf Hf O O Hf O Hf O O O O O O O O Hf Hf O Hf Hf Hf O O O Hf O O O O O O Hf O Hf O O O O O O Hf Hf O O O Hf O O O O Hf Hf Ge O O O Ge Ge Ge Pr O O O Ge O O O Ge O O O O O O Pr", "tags": "10110000110111101011100100001110110111110001000101110100000011100101001011211212112221121211122221221211121222221122222121121111121221211112221211111111111111111111111", "positions_angstrom": [[4.262, 8.644, 9.508], [8.443, 6.073, 7.771], [7.033, 6.982, 11.941], [2.008, 5.388, 13.161], [9.724, 2.888, 8.253], [2.887, 0.908, 7.957], [4.263, 3.494, 6.925], [10.034, 6.24, 5.761], [0.924, 9.279, 9.954], [10.384, 0.611, 11.497], [4.219, 4.968, 6.258], [9.843, 6.703, 10.007], [3.516, 1.771, 9.163], [5.742, 6.4, 9.686], [1.318, 7.233, 11.568], [7.697, 0.242, 5.782], [2.172, 2.72, 11.709], [8.454, 5.959, 6.138], [7.687, 2.221, 14.943], [4.848, 3.684, 12.462], [6.62, 5.822, 10.936], [3.634, 6.554, 8.12], [2.22, 6.694, 5.956], [0.554, 3.142, 11.628], [1.938, 1.7, 6.871], [7.77, 4.581, 5.548], [6.352, 8.117, 6.042], [4.83, 7.526, 5.898], [7.86, 5.072, 10.176], [5.112, 9.875, 10.109], [8.647, 2.254, 12.331], [3.028, 2.708, 6.169], [8.918, 8.881, 8.964], [9.014, 5.576, 9.192], [8.655, 2.882, 7.065], [9.341, 2.094, 9.651], [3.991, 10.431, 14.136], [3.406, 3.759, 11.685], [2.431, 1.84, 10.378], [9.824, 2.066, 11.201], [7.491, 9.409, 8.425], [9.236, 10.458, 5.339], [0.541, 7.594, 7.856], [0.562, 9.674, 11.477], [6.641, 9.567, 5.31], [3.904, 3.24, 8.517], [10.012, 4.357, 8.887], [6.684, 9.759, 9.773], [6.643, 8.289, 7.625], [4.256, 7.005, 9.564], [10.236, 7.049, 11.518], [1.925, 9.815, 12.301], [7.672, 0.173, 7.416], [9.852, 8.621, 11.924], [0.144, 10.117, 7.624], [0.609, 8.67, 5.455], [5.844, 3.1, 6.754], [0.024, 8.908, 8.704], [0.727, 7.261, 6.256], [7.322, 1.73, 5.23], [9.508, 7.132, 16.583], [2.334, 1.968, 13.153], [3.549, 6.44, 10.929], [1.306, 0.767, 5.699], [0.179, 10.134, 5.993], [2.616, 6.58, 12.265], [0.671, 2.4, 7.672], [9.597, 6.118, 12.631], [3.73, 6.478, 6.522], [7.495, 7.1, 5.496], [4.765, 0.884, 9.631], [7.357, 3.101, 6.137], [2.63, 7.711, 18.915], [0.034, 1.958, 14.866], [7.429, 7.131, 23.012], [0.743, 3.594, 19.266], [10.006, 5.423, 19.783], [8.577, 1.881, 23.44], [0.401, 6.927, 17.348], [8.903, 3.632, 21.627], [7.455, 1.324, 18.976], [7.596, 9.166, 19.156], [3.326, 5.377, 23.438], [0.929, 3.628, 21.434], [0.89, 8.88, 23.393], [9.114, 0.098, 18.87], [5.833, 3.765, 19.255], [8.578, 8.879, 23.44], [3.638, 6.074, 18.349], [6.178, 3.633, 21.428], [-0.024, 10.349, 15.786], [1.809, 0.384, 19.295], [0.815, 7.14, 19.258], [7.429, 3.631, 23.014], [3.332, 8.884, 23.436], [6.136, 8.882, 23.381], [4.768, 8.883, 21.907], [2.129, 2.241, 18.992], [10.02, 8.881, 21.918], [3.332, 1.881, 23.436], [7.211, 3.684, 17.702], [3.648, 3.631, 21.619], [9.236, 10.318, 14.12], [9.86, 3.866, 17.803], [3.616, 0.056, 18.415], [3.653, 7.132, 21.627], [0.567, 10.43, 17.854], [4.768, 1.883, 21.907], [7.432, 0.13, 23.013], [0.888, 1.882, 23.395], [10.02, 1.882, 21.919], [2.182, 3.63, 23.017], [5.784, 0.09, 19.246], [1.953, 5.181, 18.966], [8.901, 7.134, 21.622], [6.132, 5.382, 23.384], [2.182, 7.131, 23.018], [6.179, 7.13, 21.426], [0.931, 7.134, 21.433], [9.305, 8.678, 16.192], [3.652, 0.134, 21.62], [1.327, 9.158, 14.853], [6.832, 0.037, 13.421], [2.187, 0.13, 23.019], [10.293, 8.905, 19.781], [4.094, 0.221, 16.453], [4.798, 4.199, 13.986], [10.192, 1.673, 19.791], [5.035, 1.951, 19.797], [0.884, 5.385, 23.385], [6.01, 0.115, 17.197], [8.574, 5.384, 23.437], [4.766, 5.38, 21.909], [4.134, 3.96, 15.795], [6.136, 1.884, 23.38], [5.159, 8.755, 19.856], [7.335, 5.31, 19.608], [6.677, 7.402, 19.37], [8.853, 0.7, 16.94], [8.905, 0.131, 21.628], [0.93, 0.13, 21.438], [6.18, 0.13, 21.427], [7.165, 1.799, 16.808], [10.016, 5.384, 21.913], [5.03, 7.392, 16.042], [5.506, 7.123, 17.777], [5.283, 2.104, 12.466], [6.353, 7.345, 15.02], [8.228, 1.168, 13.681], [2.664, 9.186, 13.755], [8.597, 4.924, 18.413], [0.081, 4.676, 14.082], [4.46, 4.128, 17.827], [8.373, 6.584, 17.707], [2.209, 3.64, 15.465], [5.206, 0.451, 12.928], [4.975, 2.112, 16.043], [9.354, 6.242, 15.254], [5.883, 4.554, 11.636], [1.749, 2.079, 14.798], [3.34, 7.647, 13.307], [4.852, 5.516, 19.85], [4.011, 8.781, 16.06], [3.865, 6.025, 16.202], [4.839, 9.812, 11.699], [2.201, 0.877, 15.954], [8.086, 7.932, 13.705]]}, "notes_on_the_results": {"known_limit": "Where our DFT code holds a lanthanide's 4f shell in the core, it uses pslibrary's PAW files with an added f projector. That projector was set by agreement with VASP, so a repeat in VASP isn't wholly independent. "}, "run_times": ["melt and quench of 2 cells with the learned potential PET-MAD, 64 runs (167 atoms): 2,354 to 7,652 s each on 4 vCPUs (AMD EPYC, Intel Xeon).", "r²SCAN relaxation in our DFT code, 128 runs (167 atoms): 115 to 1,089 s each on 16 vCPUs (AMD EPYC, Intel Xeon).", "HSE06 single point in our DFT code, 4 runs (167 atoms): 449 to 905 s each on 16 vCPUs (AMD EPYC, Intel Xeon)."]}